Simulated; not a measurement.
{"series": "Ru through openings in monolayer 1H-MoTe₂", "what_changes": "the opening", "about": "These values are gathered from the members' own records, and the series may have further members that aren't given here. A pair of members is compared in the methods that have both. The methods disagree on it if two put it in opposite orders, each by more than any stated margin, and it's otherwise too close to tell if one is within that margin. Signs are counted likewise. A percentage is null where the mean size is within the margin. Agreement between methods doesn't show that they're right.", "quantities": [{"quantity": "the barrier for one neutral atom to pass through, from where it lands on the upper face (0 where it falls into the opening; a low one can hide a deep trap, as it leaves out the energy to get away), in eV", "methods_and_checks": ["Plane-wave PAW DFT in our DFT code, on a neutral, free-standing sheet. r²SCAN+rVV10 (in TaS₂ and NbS₂, rev-vdW-DF2) relaxed the minima and paths, which the learned potential PET-MAD-S 1.6 proposed, and the other functionals are single points at its structures. The barriers are unchecked, as we found no measured one for a metal's passage through a known opening. Against related measurements, mostly on supported sheets or bulk crystals, r²SCAN+rVV10 missed two of our marks. Taking a top under the free atom's energy plus 0.3 eV as passable, it gave 4 of 5 reported outcomes (3 of them inferred with DFT's help), but not the only one that was blocked, Au at bilayer silica. For K on graphene it gave a binding 46% (0.46 eV) stronger, and a height just over 7% lower, than those on graphite, against marks of 25% and 7%. It met our marks on 6 bond lengths in graphene's holes (1.2% off on average; 4 are EXAFS fits of N-doped carbon powders) and on adatoms' sites and magnetism (5 of 6 right, but not Co's site). The search can miss a lower path or minimum. A second one, with other random starts and twice the effort, moved 5 of 58 random cases' barriers by over 0.1 eV: one down by 0.4 eV (53%), and four up by 8 to 14%. Another learned potential led DFT to a barrier over 0.1 eV lower in 2 of 27 (by 4 to 5%), and to such a deeper minimum in 1 of 28 (by 7% of its binding). Cells about twice as large moved 10 barriers by 0.05 eV on average (1.5% of their mean, but 45% of the smallest), and their binding energies by up to 7%, though the cases that depend most on the k-mesh weren't among them. In 4 cases VASP, on the same structures, differed by up to 0.02 eV in the barrier (at most 8%) and up to 0.13 eV in the binding energy (29% of that one)."], "members": [{"member": "O in place of one Te of the upper face", "note": "A trap lies on the path, out of which the atom has to climb about 1.9 eV in r²SCAN+rVV10, more than the barrier from above. On the way from below the atom meets a trap, out of which it has to climb about 0.5 eV in r²SCAN+rVV10, more than the barrier from that side. In r²SCAN+rVV10 the cell's moment is 0 μB at the upper landing and 2 at the top, so the barrier assumes that the spin changes freely on the way.", "r²SCAN+rVV10": 1.53, "HSE06+rVV10": 1.57, "rev-vdW-DF2": 1.68, "RPBE": 1.43}, {"member": "no defect", "note": "A trap lies on the path, out of which the atom has to climb about 2.1 eV in r²SCAN+rVV10, more than the barrier from above.", "r²SCAN+rVV10": 0.66, "HSE06+rVV10": 0.83, "rev-vdW-DF2": 0.51, "RPBE": 0.65}, {"member": "one Mo vacancy", "note": "From above the atom relaxes as far as it does from below, so no barrier was found on the way in. What holds it back is the depth of its minimum. Another drop stopped further out, at a height of 2.7 Å and 4.8 eV higher in r²SCAN+rVV10, and the hop in from there wasn't climbed. In r²SCAN+rVV10 the opening holds the atom 6.7 eV more tightly than the perfect sheet does, so getting away costs more than passing.", "r²SCAN+rVV10": 0.0}, {"member": "one Te vacancy in the upper face", "note": "On the way from below the atom meets a trap, out of which it has to climb about 0.4 eV in r²SCAN+rVV10, more than the barrier from that side. A negative barrier means that those single points put the top's structure under the landing's, so that they show no barrier at that structure.", "r²SCAN+rVV10": 3.09, "HSE06+rVV10": 3.15, "rev-vdW-DF2": 3.07, "RPBE": 2.89}, {"member": "two Te vacancies, one in each face and as close as they can be", "note": "In r²SCAN+rVV10 the cell's moment is 0 μB at the upper landing and 2 at the top, so the barrier assumes that the spin changes freely on the way. In r²SCAN+rVV10 the opening holds the atom 2.7 eV more tightly than the perfect sheet does, so getting away costs more than passing.", "r²SCAN+rVV10": 0.44, "HSE06+rVV10": 0.38, "rev-vdW-DF2": 0.57, "RPBE": 0.53}], "agreement": {"margin": 0.1, "all methods": {"on_each_member's_sign": {"agree": 4, "disagree": 0}, "on_each_pair's_order": {"agree": 5, "disagree": 0, "too_close_to_tell": 1}}, "HSE06+rVV10 against r²SCAN+rVV10": {"on_each_member's_sign": {"agree": 4, "disagree": 0}, "on_each_pair's_order": {"agree": 6, "disagree": 0}, "mean_difference": 0.0525, "mean_absolute_difference_as_percent_of_the_mean_size": 5.8, "mean_absolute_difference_in_changes_between_members_as_percent_of_their_mean_size": 8.0}, "rev-vdW-DF2 against r²SCAN+rVV10": {"on_each_member's_sign": {"agree": 4, "disagree": 0}, "on_each_pair's_order": {"agree": 5, "disagree": 0, "too_close_to_tell": 1}, "mean_difference": 0.0275, "mean_absolute_difference_as_percent_of_the_mean_size": 7.9, "mean_absolute_difference_in_changes_between_members_as_percent_of_their_mean_size": 11.9}, "RPBE against r²SCAN+rVV10": {"on_each_member's_sign": {"agree": 4, "disagree": 0}, "on_each_pair's_order": {"agree": 6, "disagree": 0}, "mean_difference": -0.055, "mean_absolute_difference_as_percent_of_the_mean_size": 7.0, "mean_absolute_difference_in_changes_between_members_as_percent_of_their_mean_size": 10.9}}}, {"quantity": "the atom's binding energy in the deepest minimum that was found at the opening with the sheet's atoms in their places, from the free atom (positive where it binds), in eV", "methods_and_checks": ["Plane-wave PAW DFT in our DFT code, on a neutral, free-standing sheet. r²SCAN+rVV10 (in TaS₂ and NbS₂, rev-vdW-DF2) relaxed the minima and paths, which the learned potential PET-MAD-S 1.6 proposed, and the other functionals are single points at its structures. The barriers are unchecked, as we found no measured one for a metal's passage through a known opening. Against related measurements, mostly on supported sheets or bulk crystals, r²SCAN+rVV10 missed two of our marks. Taking a top under the free atom's energy plus 0.3 eV as passable, it gave 4 of 5 reported outcomes (3 of them inferred with DFT's help), but not the only one that was blocked, Au at bilayer silica. For K on graphene it gave a binding 46% (0.46 eV) stronger, and a height just over 7% lower, than those on graphite, against marks of 25% and 7%. It met our marks on 6 bond lengths in graphene's holes (1.2% off on average; 4 are EXAFS fits of N-doped carbon powders) and on adatoms' sites and magnetism (5 of 6 right, but not Co's site). The search can miss a lower path or minimum. A second one, with other random starts and twice the effort, moved 5 of 58 random cases' barriers by over 0.1 eV: one down by 0.4 eV (53%), and four up by 8 to 14%. Another learned potential led DFT to a barrier over 0.1 eV lower in 2 of 27 (by 4 to 5%), and to such a deeper minimum in 1 of 28 (by 7% of its binding). Cells about twice as large moved 10 barriers by 0.05 eV on average (1.5% of their mean, but 45% of the smallest), and their binding energies by up to 7%, though the cases that depend most on the k-mesh weren't among them. In 4 cases VASP, on the same structures, differed by up to 0.02 eV in the barrier (at most 8%) and up to 0.13 eV in the binding energy (29% of that one)."], "members": [{"member": "O in place of one Te of the upper face", "r²SCAN+rVV10": 4.27, "HSE06+rVV10": 4.03, "rev-vdW-DF2": 4.71, "RPBE": 3.5}, {"member": "no defect", "note": "In its deepest minimum the guest has opened a bond of the sheet, and pushed one Mo 1.6 Å from its site. That minimum still counts, as each atom keeps at least half of its bonds.", "r²SCAN+rVV10": 4.38, "HSE06+rVV10": 4.54, "rev-vdW-DF2": 4.81, "RPBE": 3.5}, {"member": "one Mo vacancy", "r²SCAN+rVV10": 9.4, "HSE06+rVV10": 9.34, "rev-vdW-DF2": 9.76, "RPBE": 8.56}, {"member": "one Te vacancy in the upper face", "r²SCAN+rVV10": 5.58, "HSE06+rVV10": 5.22, "rev-vdW-DF2": 6.09, "RPBE": 4.9}, {"member": "two Te vacancies, one in each face and as close as they can be", "r²SCAN+rVV10": 5.41, "HSE06+rVV10": 5.09, "rev-vdW-DF2": 5.94, "RPBE": 4.72}], "agreement": {"margin": 0.1, "all methods": {"on_each_member's_sign": {"agree": 5, "disagree": 0}, "on_each_pair's_order": {"agree": 9, "disagree": 0, "too_close_to_tell": 1}}, "HSE06+rVV10 against r²SCAN+rVV10": {"on_each_member's_sign": {"agree": 5, "disagree": 0}, "on_each_pair's_order": {"agree": 10, "disagree": 0}, "mean_difference": -0.164, "mean_absolute_difference_as_percent_of_the_mean_size": 3.9, "mean_absolute_difference_in_changes_between_members_as_percent_of_their_mean_size": 11.3}, "rev-vdW-DF2 against r²SCAN+rVV10": {"on_each_member's_sign": {"agree": 5, "disagree": 0}, "on_each_pair's_order": {"agree": 9, "disagree": 0, "too_close_to_tell": 1}, "mean_difference": 0.454, "mean_absolute_difference_as_percent_of_the_mean_size": 7.8, "mean_absolute_difference_in_changes_between_members_as_percent_of_their_mean_size": 3.7}, "RPBE against r²SCAN+rVV10": {"on_each_member's_sign": {"agree": 5, "disagree": 0}, "on_each_pair's_order": {"agree": 9, "disagree": 0, "too_close_to_tell": 1}, "mean_difference": -0.772, "mean_absolute_difference_as_percent_of_the_mean_size": 13.3, "mean_absolute_difference_in_changes_between_members_as_percent_of_their_mean_size": 4.8}}}]}